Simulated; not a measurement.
{"formula": "RhAuBi4", "space_group": "C2/c", "property": "Mössbauer parameters", "of": {"nucleus": "197Au"}, "method": {"name": "r²SCAN+rVV10", "program": "dft", "known_error": "Those of linear gold(I) were 11 to 38% too small, and those of square-planar gold(III) up to 1.9 mm/s off, most of all where the measured one is near zero."}, "notes": ["Spin–orbit coupling is left out, which can move the gradients at and beside Au and Bi. In our tests it moved some heavy elements' by next to nothing, and Bi's in Bi₂Se₃ by over half.", "Where the asymmetry is near 1, the signs and Vzz's axis say little.", "The line was fitted to shifts from −1.47 to +2.45 mm/s, so one outside that range may be further off."], "caution": "The crystal's structure or ground state is in some doubt; see the notes after the results.", "values": {"sites": {"Au": {"isomer_shift_mm_per_s": null, "quadrupole_splitting_mm_per_s": -1.92, "Vzz_1e21_V_per_m2": -16.2, "asymmetry": 0.88, "Vzz_axis": "towards a neighbouring Bi"}}}, "structure": {"cell": {"a": 8.769, "b": 12.968, "c": 6.347, "beta": 119.22}, "sites": [["Rh", "4e", 0, 0.0097, 0.25], ["Au", "4e", 0, 0.373, 0.25], ["Bi", "8f", 0.1316, 0.1696, 0.5995], ["Bi", "8f", 0.2182, 0.4358, 0.814]], "relaxed_in": "r²SCAN+rVV10", "starting_structure": "a calculated one from the Alexandria database"}, "ground_state": {"method": "r²SCAN+rVV10", "program": "dft", "energy_above_hull_meV_per_atom": 79, "magnetic_order": "none"}, "notes_on_the_results": {"notes": ["The parameters are for atoms at rest. Velocities are for the γ ray of 77.3 keV. The splitting has the sign of eQVzz, for the ground level's tabulated quadrupole moment Q of +547 mb (Stone, IAEA, INDC(NDS)-0833, 2021).", "At Au the isomer shift comes out as +3.02 mm/s.", "By Löwdin's projections in the DFT code, Au's d orbitals hold 9.69 electrons, and dxy + dx²−y² − (dxz + dyz)/2 − dz² is +0.06, with z along the axis of Vzz. These counts move charge from anions to cations, so they compare only between sites with like neighbours, and to about 0.03 electron. A positive imbalance makes Vzz more positive, but uneven p orbitals, which aren't counted, often outweigh it.", "The isomer shift is against a source in Pt, from the density at the nucleus by a straight line that is fitted to the measured shifts of 12 sites. It misses those by nearly a fifth of their range, so the shift isn't given as a value.", "The remaining notes are on the crystal's structure and ground state.", "Another structure of this formula, one from Alexandria in space group P4/mmm, lies 49 meV per atom below the crystal."]}, "run_times": {"this_property": ["r²SCAN+rVV10 single point with electric field gradients (12 atoms, 640 k-points): 78 s on 16 vCPUs (Intel Xeon).", "r²SCAN+rVV10 single point with electric field gradients on a coarser k-mesh as a check (12 atoms, 320 k-points): 1.8 min on 4 vCPUs (Intel Xeon).", "r²SCAN+rVV10 single point (12 atoms, 320 k-points): 49 s on 16 vCPUs (Intel Xeon).", "Together these used 41 vCPU-minutes."]}}